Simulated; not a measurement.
{"formula": "CaCrO3", "space_group": "Pnma", "property": "effective masses", "method": {"name": "r²SCAN+U without spin–orbit coupling or phonons, as the bare bands' conductivity masses, averaged over each edge's carriers at 300 K", "program": "The DFT code and BoltzTraP2 26.3.1"}, "notes": ["A carrier's mass is the harmonic mean over directions.", "The distance to the next band is the least at one k-point, among the states within 0.1 eV of the edge.", "The moments are held in their order, which a real crystal may have lost at 300 K. Another order, even of nearly the same energy, can halve or double a heavy mass.", "These masses can depend strongly on the U, and with the same U two codes differed by a quarter in one of our tests. Real carriers in such a crystal may hop as small polarons, which are left out.", "Coordinates of k are in the reciprocal axes of the conventional cell.", "The remaining notes are on the crystal's structure and ground state.", "r²SCAN+U can choose the wrong magnetic order, or give one to a crystal that really has none."], "caution": "Some of these results are doubtful; see the notes after them.", "structure": {"cell": {"a": 5.377, "b": 7.401, "c": 5.272}, "sites": [["Ca", "4c", 0.0399, 0.25, 0.4931], ["Cr", "4a", 0, 0, 0], ["O", "4c", 0.4861, 0.25, 0.5682], ["O", "8d", 0.2065, 0.536, 0.7177]], "relaxed_in": "r²SCAN+U (U = 1 eV on Cr)", "starting_structure": "a calculated one from the Materials Project"}, "values": {"electron_mass_mₑ": 9.8, "electron_masses_by_direction_mₑ": {"along b": 7.8, "along c": 8.9, "along a": 15}, "electron_density_of_states_mass_mₑ": 9.9, "effective_density_of_conduction_states_at_300_K_per_cm3": 7.8e+20, "conduction_bottom_at": "Γ", "distance_to_the_next_conduction_band_of_its_spin_eV": 0.0, "hole_mass_mₑ": 4.9, "hole_masses_by_direction_mₑ": {"along a": 3.4, "along c": 3.6, "along b": 28}, "hole_density_of_states_mass_mₑ": 12, "effective_density_of_valence_states_at_300_K_per_cm3": 9.8e+20, "valence_top_at": "zone-boundary point k = (0.5, 0, 0.5)", "distance_to_the_next_valence_band_of_its_spin_eV": 0.0}, "ground_state": {"method": "r²SCAN+U", "program": "dft", "energy_above_hull_meV_per_atom": 46, "magnetic_order": "antiferromagnetic"}, "notes_on_the_results": {"notes": ["Two bands of one spin meet at the valence top.", "HSE06 puts the valence top near k = (0.45, 0.03, 0.4), so the holes' masses may differ from these.", "The gap of these bands, 0.64 eV, is well under HSE06's, 2.07, but HSE06 can overstate the gaps of such compounds, so either may be the nearer.", "The remaining notes are on the crystal's structure and ground state.", "In our tests on oxides of tetravalent or pentavalent Cr, so narrow a gap in r²SCAN with a U was typically a quarter of HSE06's. So it may be several times too narrow, though the only one that we could set against measurement was too wide."], "on_the_method": {"known_error": "We have no test on magnets or on bands as narrow as its electrons' and holes', whose masses depend strongly on the functional and the U, and whose real carriers often hop as small polarons."}}, "run_times": {"this_property": ["r²SCAN+U single point with band energies, 6 runs (20 atoms, 200 k-points, spin-polarised): from 32 s (bands at 80 k-points) to 2.6 min (bands at 320 k-points) on 16 vCPUs, summing to 7.2 min.", "BoltzTraP2, band interpolation and Boltzmann transport (20 atoms, 12 bands, 584 irreducible k-points): 10 s on 4 vCPUs (Intel Xeon).", "Together these used 1.9 vCPU-hours."]}}